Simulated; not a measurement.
{"formula": "C4H8N2OS", "space_group": "P2_1/c", "property": "effective masses", "method": {"name": "r²SCAN+rVV10 without spin–orbit coupling or phonons, as the bare bands' conductivity masses, averaged over each edge's carriers at 300 K", "program": "The DFT code and BoltzTraP2 26.3.1"}, "notes": ["A carrier's mass is the harmonic mean over directions.", "The distance to the next band is the least at one k-point, among the states within 0.1 eV of the edge.", "A density-of-states mass gives the effective density of states at 300 K, and can lie under the conductivity mass where a band isn't parabolic.", "Values are capped at 50 mₑ. A heavier mass is only rough, and the interpolation's noise can make it far too light.", "Coordinates of k are in the reciprocal axes of the conventional cell.", "The remaining notes are on the crystal's structure and ground state.", "In a crystal of molecules, the gap in r²SCAN+rVV10 was typically 35 to 45% narrower than by G₀W₀ in our tests."], "caution": "Some of these results are doubtful; see the notes after them.", "values": {"electron_mass_mₑ": 2.9, "electron_masses_by_direction_mₑ": {"along b": 2.1, "at 25° from the normal to the bc plane": 2.4, "at 3° from [10−1]": 7.0}, "electron_density_of_states_mass_mₑ": 3.3, "effective_density_of_conduction_states_at_300_K_per_cm3": 1.5e+20, "conduction_bottom_at": "Γ", "distance_to_the_next_conduction_band_eV": 0.0, "hole_mass_mₑ": 17, "hole_masses_by_direction_mₑ": {"along b": 11, "along c": 12, "normal to the bc plane": "over 50"}, "hole_density_of_states_mass_mₑ": 12, "effective_density_of_valence_states_at_300_K_per_cm3": 1e+21, "valence_top_at": "zone-boundary point k = (0.5, 0, 0)", "distance_to_the_next_valence_band_eV": 0.0}, "structure": {"cell": {"a": 4.746, "b": 14.379, "c": 9.406, "beta": 108.87}, "sites": [["C", "4e", -0.0381, 0.1305, 0.4479], ["C", "4e", 0.0864, 0.1914, 0.3508], ["C", "4e", 0.2991, 0.236, 0.9385], ["C", "4e", 0.3754, 0.6107, 0.6006], ["H", "4e", 0.0895, 0.7291, 0.2348], ["H", "4e", 0.1464, 0.6717, 0.9872], ["H", "4e", 0.2021, 0.5815, 0.1208], ["H", "4e", 0.1386, 0.0902, 0.5273], ["H", "4e", 0.1417, 0.5357, 0.4168], ["H", "4e", 0.2004, 0.1501, 0.2881], ["H", "4e", 0.3892, 0.6213, 0.3899], ["H", "4e", 0.3725, 0.2011, 0.7423], ["O", "4e", 0.3526, 0.2232, 0.0741], ["N", "4e", 0.2954, 0.587, 0.4575], ["N", "4e", 0.4277, 0.1841, 0.8534], ["S", "4e", 0.2551, 0.5577, 0.7299]], "relaxed_in": "r²SCAN+rVV10", "starting_structure": "a measured one from the Crystallography Open Database"}, "ground_state": {"method": "r²SCAN+rVV10", "program": "dft", "energy_above_hull_meV_per_atom": 107, "magnetic_order": "none"}, "notes_on_the_results": {"notes": ["Holes, whose edge lies at the zone-boundary point k = (0.5, 0, 0): 11.0 mₑ along b, 12.5 along c and 120 normal to the bc plane, with a harmonic mean of 16.7. Their density-of-states mass, with all bands and valleys, is 11.9 mₑ. At the edge's own wavevector, the next band lies 0.11 eV lower. Among the states within 0.1 eV of the edge, that vertical distance falls to zero.", "A check of the slopes at some points suggests that the interpolation makes the electrons about 9% too heavy.", "The remaining notes are on the crystal's structure and ground state.", "Its volume ends 8% smaller and its cell's a ends 7% shorter than in the measured structure from which it began. The calculation leaves out thermal and zero-point expansion."], "on_the_method": {"known_error": "We have no test on crystals of molecules or on bands as narrow as its holes', whose masses depend strongly on the functional, and whose real carriers often hop as small polarons."}}, "run_times": {"this_property": ["r²SCAN+rVV10 single point with band energies, 7 runs (64 atoms, 16 k-points): from 5 s (bands at 2 k-points) to 61 s (bands at 320 k-points) on 16 vCPUs, summing to 2.9 min.", "BoltzTraP2, band interpolation and Boltzmann transport (64 atoms, 12 bands, 452 irreducible k-points): 16 s on 4 vCPUs (AMD EPYC).", "Together these used 47 vCPU-minutes."]}}